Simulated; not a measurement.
{"material": "amorphous Al₇₅Si₂₅ oxide", "family": "silicate glasses and oxynitrides", "design": {"base": "Al", "second": "Si", "second_percent": 25, "third": null, "third_percent": 0, "fourth": null, "fourth_percent": 0, "nitrogen": 0}, "nominal_atomic_percent": {"Al": 28.57, "O": 61.9, "Si": 9.52}, "method": "One cell of this glass, which learned potentials quenched from the melt and DFT then relaxed. One cell's values scatter about the glass's. Springs kept the hot anions from pairing. So fast a quench leaves more disorder than a real glass has, and the composition may really crystallise or unmix. VASP then calculated the cells in r²SCAN+rVV10 at one k-point, without spin. A cell counts as relaxed if no force is over 0.15 eV/Å. A learned potential proposes how the ions follow a strain or a field, and directions in which it slides are pinned. That can leave one cell's modulus a fifth too high. The moduli are Voigt's averages, an upper bound. Neighbours are counted within 1.32 times the cation's usual distance to its three nearest anions, and their means are over the cations. The mean bond length averages each kind of bond's median. The formation energy is from the elements' crystals and molecules, whose runs had their own cutoff and k-meshes, with no correction. The electrons' responses are plain r²SCAN's. The spectrum is of independent electrons on a finer mesh, with the empty bands raised by HSE06's shift. Tauc's line is fitted where α is 30,000 to 200,000 per cm, and no gap is given where it ends well below the cells' lowest transitions. The index is at 633 nm, from ε∞ in a finite field, with that spectrum's dispersion.", "check_against_measurements": {"summary": "Against measurements on dense films and bulk glasses of oxides and oxynitrides, this method's mean error, and its root-mean-square error in a change, were: density 1% low and 5% (45 cases); Young's modulus 18% low and 21% (29 cases); index 1% high and 3% (34 cases); dielectric constant κ 3% low and 37% (76 cases); Tauc gap 13% low and 23% (31 cases, and 1 with no value). Over amorphous materials of all sorts, they were 1% high and 2% for 50 bond lengths, and 1% high and 13% for 53 coordination numbers. No formation energy or thermal conductivity was compared.", "properties": {"density": {"bar": "met", "least_change_taken_as_resolved": "12%"}, "Young's modulus": {"bar": "missed, with an error in a change of 21% (23% among films), against a bar of 11% and 64% for predicting no change", "least_change_taken_as_resolved": "26%"}, "refractive index": {"bar": "missed, with an error in a change of 4.1% among films, against a bar of 3.5% and 19% for predicting no change", "least_change_taken_as_resolved": "7%"}, "dielectric constant κ": {"bar": "missed, with an error in a change of 37% (45% among films), against a bar of 15% and 90% for predicting no change", "least_change_taken_as_resolved": "45%"}, "Tauc gap": {"bar": "missed, with an error in a change of 23%, against a bar of 9% and 39% for predicting no change", "least_change_taken_as_resolved": "26%"}, "mean bond length": {"bar": "missed, with an error in a change of 2.7% among films, against a bar of 2% and 22% for predicting no change", "least_change_taken_as_resolved": "4%"}, "mean coordination number": {"bar": "missed, with an error in a change of 13% (15% among films), against a bar of 10% and 69% for predicting no change", "least_change_taken_as_resolved": "17%"}}}, "atoms_in_the_cell": {"Al": 28, "O": 60, "Si": 9}, "density_g_per_cm3": 3.06, "youngs_modulus_gpa": 159.678, "mean_coordination": 4.568, "mean_bond_length_angstrom": 1.782, "formation_energy_ev_per_atom": -3.154, "static_dielectric_constant": 7.804, "refractive_index": 1.645, "tauc_gap_ev": 5.842, "bulk_modulus_gpa": 117.526, "shear_modulus_gpa": 62.69, "electronic_dielectric_constant": 2.671, "hse06_gap_between_levels_at_gamma_ev": 5.707, "failures": [], "structure_from_the_learned_potential": {"cubic_cell_side_angstrom": 10.237, "positions_angstrom": {"Al": [[2.804, 7.764, 0.767], [8.714, 2.001, 6.311], [3.44, 8.426, 7.942], [4.077, 8.002, 4.923], [1.099, 9.011, 3.32], [4.657, 5.329, 1.572], [3.766, 3.868, 6.942], [1.773, 4.327, 2.818], [4.006, 2.143, 0.745], [1.577, 7.244, 5.951], [3.482, 0.557, 3.668], [6.614, 4.514, 6.291], [2.326, 5.715, 8.791], [6.599, 0.157, 4.93], [8.594, 8.383, 8.669], [9.576, 3.493, 1.286], [8.444, 8.915, 1.486], [8.902, 0.763, 3.248], [5.778, 7.454, 0.051], [1.273, 1.799, 2.276], [9.883, 6.384, 4.175], [5.841, 7.014, 7.588], [0.501, 6.507, 1.287], [7.643, 6.266, 1.678], [5.421, 4.375, 9.368], [1.613, 1.899, 5.214], [4.322, 5.513, 4.267], [9.603, 0.902, 9.669]], "O": [[1.927, 6.324, 0.137], [0.877, 0.729, 0.67], [5.796, 5.023, 2.927], [5.316, 0.979, 0.897], [3.235, 9.06, 3.85], [4.334, 7.106, 1.264], [9.554, 6.923, 8.759], [9.299, 9.17, 7.265], [4.54, 7.433, 8.983], [6.925, 7.851, 8.778], [4.801, 4.5, 5.624], [8.835, 9.548, 10.047], [4.414, 3.867, 0.61], [8.951, 2.501, 10.176], [5.392, 7.051, 4.177], [6.992, 6.466, 6.134], [7.399, 4.107, 4.711], [3.555, 10.172, 7.763], [3.297, 1.225, 5.386], [0.839, 0.341, 8.543], [2.081, 3.545, 6.365], [4.453, 2.403, 7.42], [8.164, 4.517, 2.101], [5.684, 0.396, 6.311], [0.782, 4.83, 8.178], [2.633, 9.083, 9.833], [6.216, 5.686, 0.383], [8.133, 6.605, 3.746], [3.627, 4.639, 8.517], [0.514, 5.581, 2.87], [6.884, 7.934, 1.393], [3.001, 6.596, 5.016], [6.483, 2.995, 9.451], [7.3, 2.981, 6.972], [8.51, 4.419, 8.47], [7.553, 0.216, 2.172], [1.651, 8.981, 6.508], [7.189, 8.803, 4.774], [0.43, 5.755, 5.755], [9.146, 7.222, 1.376], [9.774, 3.379, 6.084], [4.661, 8.019, 6.581], [8.115, 1.104, 4.833], [1.459, 0.536, 3.654], [1.546, 3.019, 3.907], [3.353, 5.056, 2.84], [6.605, 2.53, 2.663], [9.641, 9.474, 2.777], [5.387, 0.498, 3.579], [1.503, 7.98, 1.916], [3.167, 1.638, 2.255], [2.296, 6.987, 7.618], [5.946, 5.222, 7.868], [0.542, 7.84, 4.538], [2.976, 1.62, 9.714], [9.893, 5.083, 0.344], [8.718, 1.511, 8.099], [9.66, 2.127, 2.534], [1.201, 3.42, 1.418], [0.303, 1.008, 6.089]], "Si": [[9.63, 5.373, 9.021], [0.665, 4.339, 6.558], [6.957, 7.25, 4.71], [6.167, 1.048, 2.207], [0.457, 9.91, 7.032], [4.282, 0.966, 6.794], [7.029, 3.975, 3.187], [7.859, 2.889, 8.656], [2.023, 0.369, 9.738]]}}, "structure_relaxed_by_dft": {"cubic_cell_side_angstrom": 10.222, "positions_angstrom": {"Al": [[2.802, 7.758, 0.778], [8.698, 1.991, 6.305], [3.429, 8.411, 7.932], [4.07, 7.991, 4.911], [1.105, 9.001, 3.326], [4.654, 5.325, 1.569], [3.769, 3.872, 6.933], [1.768, 4.328, 2.813], [4.001, 2.14, 0.738], [1.575, 7.228, 5.943], [3.476, 0.557, 3.666], [6.608, 4.505, 6.281], [2.32, 5.701, 8.787], [6.59, 0.159, 4.919], [8.584, 8.373, 8.655], [9.56, 3.493, 1.286], [8.435, 8.907, 1.482], [8.897, 0.759, 3.249], [5.772, 7.452, 0.053], [1.269, 1.797, 2.267], [9.863, 6.373, 4.176], [5.83, 7.004, 7.578], [0.5, 6.506, 1.287], [7.635, 6.262, 1.669], [5.411, 4.366, 9.353], [1.607, 1.89, 5.197], [4.319, 5.501, 4.255], [9.588, 0.903, 9.653]], "O": [[1.925, 6.319, 0.144], [0.875, 0.736, 0.67], [5.784, 5.013, 2.928], [5.305, 0.966, 0.884], [3.209, 9.046, 3.845], [4.331, 7.095, 1.267], [9.548, 6.917, 8.738], [9.277, 9.153, 7.244], [4.534, 7.421, 8.968], [6.919, 7.832, 8.764], [4.804, 4.488, 5.609], [8.82, 9.535, 10.028], [4.407, 3.861, 0.613], [8.937, 2.5, 10.159], [5.382, 7.042, 4.169], [6.983, 6.456, 6.123], [7.402, 4.105, 4.707], [3.547, 10.156, 7.762], [3.292, 1.219, 5.382], [0.831, 0.337, 8.528], [2.089, 3.553, 6.354], [4.45, 2.406, 7.414], [8.154, 4.509, 2.091], [5.679, 0.398, 6.3], [0.78, 4.813, 8.173], [2.624, 9.068, 9.823], [6.209, 5.68, 0.386], [8.119, 6.591, 3.726], [3.625, 4.632, 8.515], [0.509, 5.576, 2.868], [6.872, 7.934, 1.393], [3.0, 6.58, 5.01], [6.467, 2.984, 9.444], [7.289, 2.973, 6.961], [8.49, 4.418, 8.456], [7.548, 0.219, 2.168], [1.659, 8.963, 6.501], [7.188, 8.795, 4.76], [0.421, 5.746, 5.753], [9.133, 7.221, 1.36], [9.763, 3.362, 6.08], [4.652, 8.005, 6.57], [8.105, 1.104, 4.826], [1.45, 0.548, 3.658], [1.551, 3.024, 3.901], [3.347, 5.053, 2.831], [6.583, 2.526, 2.66], [9.633, 9.458, 2.773], [5.372, 0.489, 3.572], [1.5, 7.972, 1.921], [3.16, 1.621, 2.245], [2.289, 6.966, 7.609], [5.933, 5.212, 7.852], [0.54, 7.828, 4.537], [2.965, 1.634, 9.692], [9.882, 5.077, 0.347], [8.701, 1.498, 8.087], [9.645, 2.126, 2.527], [1.2, 3.419, 1.415], [0.303, 1.003, 6.077]], "Si": [[9.614, 5.366, 9.01], [0.665, 4.329, 6.552], [6.949, 7.242, 4.696], [6.156, 1.041, 2.199], [0.456, 9.888, 7.016], [4.276, 0.967, 6.791], [7.022, 3.969, 3.183], [7.846, 2.879, 8.647], [2.021, 0.374, 9.717]]}}, "run_times": ["melt and quench on the learned potential PET-MAD-S 1.6 (with VASP's single points, to correct its pressure), 6 runs (97 to 100 atoms): 5,612 to 6,192 s each on 4 vCPUs (AMD EPYC).", "r²SCAN+rVV10 relaxation in VASP, 6 runs (97 to 100 atoms): 151 to 378 s each on 16 vCPUs (AMD EPYC, Intel Xeon).", "r²SCAN response to a field in VASP, 4 runs (97 to 100 atoms): 363 to 1,011 s each on 16 vCPUs (AMD EPYC, Intel Xeon).", "r²SCAN+rVV10 force constants in VASP, 4 runs (97 to 100 atoms): 309 to 678 s each on 16 vCPUs (AMD EPYC, Intel Xeon).", "r²SCAN+rVV10 elastic constants in VASP, 6 runs (97 to 100 atoms): 539 to 882 s each on 16 vCPUs (AMD EPYC, Intel Xeon).", "HSE06 levels in VASP, 4 runs (97 to 100 atoms): 87 to 207 s each on 16 vCPUs (AMD EPYC).", "r²SCAN optical spectrum in VASP, 4 runs (97 to 100 atoms): 285 to 502 s each on 16 vCPUs (AMD EPYC, Intel Xeon)."]}